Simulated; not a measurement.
{"formula": "BaAgPdF6", "space_group": "P1", "property": "magnetic ground state among collinear orders", "method": {"name": "r²SCAN", "program": "dft", "known_error": "On insulators without a U in our tests, it told rightly whether a magnet has a net moment or is an antiferromagnet in 124 of 135, missed measured ordered moments by 0.4 μB on average, and gave an order to 9 of 22 that really have none. Its competing phases and elements may have used any of our builds. Put on one zero, their energies agreed within 0.13 meV per atom in nine of ten, but about one magnetic run in fifty ended in another state."}, "notes": ["The moments are spins alone, and a site's is that within a sphere whose radius is about 0.4 of its atom's shortest bond.", "A label such as F1 counts that element's sites, in the structure's order."], "caution": "Some of these results are doubtful; see the notes after them.", "structure": {"cell": {"a": 4.39, "b": 5.641, "c": 5.853, "alpha": 62.23, "beta": 89.82, "gamma": 90.1}, "sites": [["Ag", "1a", 0, 0, 0], ["Ba", "1a", 0.4363, 0.3428, 0.3136], ["Pd", "1a", 0.7182, 0.6737, 0.6563], ["F", "1a", 0.4748, 0.8888, 0.2895], ["F", "1a", 0.4758, 0.7973, 0.8618], ["F", "1a", 0.4789, 0.3432, 0.7719], ["F", "1a", 0.9472, 0.0093, 0.5568], ["F", "1a", 0.9498, 0.5609, 0.4343], ["F", "1a", 0.9467, 0.4179, 0.0245]], "relaxed_in": "r²SCAN", "starting_structure": "a calculated one from the Alexandria database"}, "values": {"magnetic_order": "antiferromagnetic", "kind_of_order_is_decided_in_this_method": true, "net_moment_μB_per_formula_unit": 0.0, "site_moments_μB": {"Pd": [0.6, -0.6], "F1": [0.13, -0.13], "F6": [0.11, -0.11]}, "list_of_orders": [{"order": "the ground state's order (spins opposed in none of the Pd–Pd pairs at 4.39 Å, none at 5.64 Å and all at 5.85 Å)", "energy_meV_per_magnetic_atom": -1.3}, {"order": "spins opposed in all of the Pd–Pd pairs at 4.39 Å, none at 5.64 Å and all at 5.85 Å", "energy_meV_per_magnetic_atom": -1.2}, {"order": "spins opposed in all of the Pd–Pd pairs at 4.39 Å, all at 5.64 Å and all at 5.85 Å", "energy_meV_per_magnetic_atom": -0.7}, {"order": "spins opposed in none of the Pd–Pd pairs at 4.39 Å, all at 5.64 Å and none at 5.85 Å", "energy_meV_per_magnetic_atom": -0.7}, {"order": "parallel spins", "energy_meV_per_magnetic_atom": 0}]}, "ground_state": {"method": "r²SCAN", "program": "dft", "energy_above_hull_meV_per_atom": 20}, "notes_on_the_results": {"notes": ["By their coarse meshes of k-points, the list's energies can be several meV off.", "Spins are parallel out to 5.64 Å, and opposed in all of the Pd–Pd pairs at 5.85 Å and in all at 5.94 Å. The spins form alternating (001) layers, 5.2 Å apart.", "This is the lowest state found from nine collinear starts. The list's distances and energies, per Pd, are from rougher runs with fewer k-points, on the structure relaxed from parallel spins. With the full k-points, and relaxed only where that promised a gain, this state lies 1.3 meV per Pd below parallel spins. Relaxing this order promised next to no gain, so its structure is the one to which the parallel start relaxed. The list leaves out further states, from −0.6 up.", "Without a U, the gap in r²SCAN of a compound with moments on an open d shell can be several times too narrow."]}}